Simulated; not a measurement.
{"material": "amorphous Ta₄₃Y₃₅Hf₂₂ oxide", "family": "amorphous high-κ oxides", "design": {"base": "Ta", "second": "Hf", "second_percent": 22, "third": "Y", "third_percent": 35, "fourth": null, "fourth_percent": 0, "nitrogen": 0}, "nominal_atomic_percent": {"Hf": 7.24, "O": 67.11, "Ta": 14.14, "Y": 11.51}, "method": "One cell of this glass, which learned potentials quenched from the melt and DFT then relaxed. One cell's values scatter about the glass's. Springs kept the hot anions from pairing. So fast a quench leaves more disorder than a real glass has, and the composition may really crystallise or unmix. VASP then calculated the cells in r²SCAN+rVV10 at one k-point, without spin. A cell counts as relaxed if no force is over 0.15 eV/Å. A learned potential proposes how the ions follow a strain or a field, and directions in which it slides are pinned. That can leave one cell's modulus a fifth too high. The moduli are Voigt's averages, an upper bound. Neighbours are counted within 1.32 times the cation's usual distance to its three nearest anions, and their means are over the cations. The mean bond length averages each kind of bond's median. The formation energy is from the elements' crystals and molecules, whose runs had their own cutoff and k-meshes, with no correction. The electrons' responses are plain r²SCAN's. The spectrum is of independent electrons on a finer mesh, with the empty bands raised by HSE06's shift. Tauc's line is fitted where α is 30,000 to 200,000 per cm, and no gap is given where it ends well below the cells' lowest transitions. The index is at 633 nm, from ε∞ in a finite field, with that spectrum's dispersion.", "check_against_measurements": {"summary": "Against measurements on dense films and bulk glasses of oxides and oxynitrides, this method's mean error, and its root-mean-square error in a change, were: density 1% low and 5% (45 cases); Young's modulus 18% low and 21% (29 cases); index 1% high and 3% (34 cases); dielectric constant κ 3% low and 37% (76 cases); Tauc gap 13% low and 23% (31 cases, and 1 with no value). Over amorphous materials of all sorts, they were 1% high and 2% for 50 bond lengths, and 1% high and 13% for 53 coordination numbers. No formation energy or thermal conductivity was compared.", "properties": {"density": {"bar": "met", "least_change_taken_as_resolved": "12%"}, "Young's modulus": {"bar": "missed, with an error in a change of 21% (23% among films), against a bar of 11% and 64% for predicting no change", "least_change_taken_as_resolved": "26%"}, "refractive index": {"bar": "missed, with an error in a change of 4.1% among films, against a bar of 3.5% and 19% for predicting no change", "least_change_taken_as_resolved": "7%"}, "dielectric constant κ": {"bar": "missed, with an error in a change of 37% (45% among films), against a bar of 15% and 90% for predicting no change", "least_change_taken_as_resolved": "57%"}, "Tauc gap": {"bar": "missed, with an error in a change of 23%, against a bar of 9% and 39% for predicting no change", "least_change_taken_as_resolved": "26%"}, "mean bond length": {"bar": "missed, with an error in a change of 2.7% among films, against a bar of 2% and 22% for predicting no change", "least_change_taken_as_resolved": "4%"}, "mean coordination number": {"bar": "missed, with an error in a change of 13% (15% among films), against a bar of 10% and 69% for predicting no change", "least_change_taken_as_resolved": "17%"}}}, "atoms_in_the_cell": {"Hf": 8, "O": 69, "Ta": 14, "Y": 12}, "density_g_per_cm3": 7.497, "youngs_modulus_gpa": 117.161, "mean_coordination": 6.294, "mean_bond_length_angstrom": 2.127, "formation_energy_ev_per_atom": -3.48, "static_dielectric_constant": 19.745, "refractive_index": 2.07, "tauc_gap_ev": 4.904, "bulk_modulus_gpa": 100.665, "shear_modulus_gpa": 44.854, "electronic_dielectric_constant": 4.141, "hse06_gap_between_levels_at_gamma_ev": 4.64, "failures": [], "structure_from_the_learned_potential": {"cubic_cell_side_angstrom": 11.118, "positions_angstrom": {"Hf": [[3.539, 0.944, 6.758], [8.382, 6.793, 0.927], [6.12, 1.912, 0.85], [3.295, 7.225, 6.32], [9.474, 3.182, 0.417], [8.397, 4.474, 9.015], [10.041, 4.128, 5.263], [1.419, 9.924, 4.474]], "O": [[2.635, 5.089, 0.469], [5.719, 4.37, 5.85], [6.244, 2.136, 3.062], [9.593, 2.134, 4.869], [6.076, 9.013, 8.979], [4.443, 10.992, 8.272], [4.512, 1.831, 10.711], [10.209, 6.182, 5.508], [2.428, 10.476, 6.153], [8.477, 10.527, 9.665], [10.965, 10.742, 1.601], [10.5, 8.454, 7.904], [5.11, 6.878, 4.036], [7.125, 1.435, 5.095], [8.468, 0.285, 3.057], [6.149, 9.958, 3.866], [6.829, 6.285, 2.207], [4.8, 0.65, 2.057], [7.41, 8.648, 1.666], [10.312, 0.732, 8.0], [0.443, 3.462, 6.229], [5.473, 2.557, 7.402], [7.619, 9.959, 6.953], [6.386, 4.842, 8.793], [4.709, 7.203, 10.347], [4.842, 8.475, 6.491], [1.176, 0.833, 3.779], [9.604, 8.378, 0.337], [10.907, 8.68, 3.755], [9.558, 6.1, 8.681], [4.363, 6.211, 7.928], [1.926, 7.65, 7.676], [3.262, 5.219, 6.006], [7.975, 7.955, 4.373], [0.824, 7.121, 10.136], [4.728, 8.618, 2.058], [3.585, 10.574, 3.818], [3.78, 4.149, 9.392], [8.582, 5.033, 10.999], [7.835, 3.897, 4.395], [2.981, 2.99, 7.007], [7.863, 2.997, 1.641], [8.548, 4.09, 6.902], [9.586, 6.378, 2.56], [2.922, 5.025, 3.216], [3.937, 1.9, 4.788], [4.886, 3.658, 1.342], [7.692, 2.59, 10.167], [9.802, 1.232, 10.987], [1.948, 2.907, 1.796], [1.967, 0.958, 8.083], [6.807, 0.083, 0.5], [1.213, 5.153, 8.38], [7.932, 1.683, 7.575], [5.225, 0.051, 5.939], [3.923, 9.931, 0.035], [1.225, 6.749, 1.856], [1.265, 9.94, 9.937], [2.023, 9.207, 2.361], [11.021, 4.404, 0.758], [0.342, 4.361, 3.706], [7.347, 7.268, 10.294], [2.253, 0.461, 1.111], [10.181, 2.3, 2.251], [1.894, 2.427, 10.328], [10.977, 10.325, 5.71], [7.168, 7.174, 7.563], [9.966, 3.186, 9.314], [2.305, 7.998, 4.79]], "Ta": [[4.403, 4.199, 7.423], [8.902, 1.179, 9.245], [9.734, 7.343, 4.117], [5.741, 9.86, 7.294], [0.698, 1.24, 2.078], [5.237, 0.64, 4.032], [8.298, 2.082, 3.367], [0.2, 6.762, 8.449], [6.021, 6.725, 8.922], [7.069, 2.987, 6.27], [6.351, 8.172, 3.287], [3.513, 10.324, 1.863], [1.203, 4.876, 2.0], [3.336, 3.311, 0.099]], "Y": [[2.893, 6.216, 9.75], [5.837, 4.668, 3.256], [8.816, 10.454, 1.002], [0.82, 10.159, 7.762], [2.859, 0.346, 10.002], [0.894, 2.906, 8.351], [9.118, 0.25, 6.015], [2.262, 3.61, 4.819], [0.616, 8.779, 0.569], [3.126, 7.227, 2.93], [8.489, 8.54, 8.642], [5.855, 9.048, 0.042]]}}, "structure_relaxed_by_dft": {"cubic_cell_side_angstrom": 11.075, "positions_angstrom": {"Hf": [[3.535, 0.955, 6.732], [8.347, 6.748, 0.961], [6.127, 1.941, 0.8], [3.326, 7.189, 6.224], [9.433, 3.161, 0.413], [8.367, 4.498, 8.976], [9.995, 4.129, 5.241], [1.446, 9.895, 4.42]], "O": [[2.634, 5.093, 0.467], [5.697, 4.357, 5.82], [6.242, 2.13, 3.042], [9.557, 2.137, 4.882], [6.026, 8.925, 8.937], [4.436, 10.963, 8.252], [4.506, 1.833, 10.639], [10.235, 6.182, 5.555], [2.436, 10.438, 6.111], [8.376, 10.447, 9.689], [10.945, 10.69, 1.635], [10.444, 8.432, 7.802], [5.045, 6.876, 4.09], [7.091, 1.437, 5.081], [8.48, 0.263, 3.13], [6.141, 9.938, 3.841], [6.76, 6.269, 2.246], [4.765, 0.687, 2.048], [7.405, 8.593, 1.686], [10.24, 0.689, 7.978], [0.429, 3.429, 6.2], [5.431, 2.536, 7.362], [7.615, 9.93, 6.955], [6.352, 4.814, 8.75], [4.663, 7.175, 10.326], [4.843, 8.461, 6.449], [1.192, 0.877, 3.769], [9.573, 8.306, 0.364], [10.869, 8.647, 3.694], [9.505, 6.116, 8.657], [4.333, 6.202, 7.879], [1.931, 7.616, 7.577], [3.244, 5.182, 5.961], [7.947, 7.937, 4.407], [0.8, 7.112, 10.028], [4.736, 8.593, 2.059], [3.58, 10.529, 3.796], [3.764, 4.148, 9.348], [8.542, 5.0, 10.967], [7.824, 3.877, 4.381], [2.945, 2.975, 6.988], [7.829, 3.029, 1.645], [8.525, 4.094, 6.88], [9.509, 6.309, 2.626], [2.916, 4.999, 3.195], [3.917, 1.907, 4.763], [4.877, 3.645, 1.335], [7.617, 2.519, 10.184], [9.776, 1.204, 10.952], [1.955, 2.904, 1.777], [1.949, 0.95, 8.039], [6.794, 0.088, 0.591], [1.2, 5.115, 8.31], [7.871, 1.687, 7.569], [5.21, 0.055, 5.911], [3.944, 9.9, 0.012], [1.197, 6.737, 1.828], [1.257, 9.893, 9.881], [2.031, 9.168, 2.335], [10.988, 4.375, 0.727], [0.326, 4.354, 3.683], [7.305, 7.215, 10.285], [2.244, 0.462, 1.093], [10.125, 2.298, 2.257], [1.873, 2.421, 10.289], [10.944, 10.277, 5.644], [7.152, 7.123, 7.537], [9.868, 3.153, 9.277], [2.295, 7.964, 4.725]], "Ta": [[4.365, 4.189, 7.379], [8.827, 1.134, 9.224], [9.712, 7.328, 4.154], [5.731, 9.843, 7.275], [0.707, 1.255, 2.057], [5.23, 0.646, 4.008], [8.285, 2.081, 3.353], [0.205, 6.741, 8.323], [5.971, 6.715, 8.892], [7.046, 2.974, 6.259], [6.33, 8.122, 3.31], [3.521, 10.296, 1.832], [1.196, 4.862, 1.988], [3.334, 3.31, 0.081]], "Y": [[2.847, 6.215, 9.687], [5.767, 4.622, 3.276], [8.798, 10.399, 1.069], [0.827, 10.108, 7.698], [2.843, 0.343, 9.947], [0.862, 2.872, 8.313], [9.091, 0.23, 5.956], [2.233, 3.557, 4.789], [0.622, 8.728, 0.556], [3.124, 7.198, 2.868], [8.47, 8.479, 8.626], [5.876, 9.025, 0.047]]}}, "run_times": ["melt and quench on the learned potential PET-MAD-S 1.6 (with VASP's single points, to correct its pressure), 6 runs (100 to 103 atoms): 3,856 to 8,103 s each on 4 vCPUs (AMD EPYC, Intel Xeon).", "r²SCAN+rVV10 relaxation in VASP, 6 runs (100 to 103 atoms): 503 to 2,068 s each on 16 vCPUs (AMD EPYC, Intel Xeon).", "r²SCAN response to a field in VASP, 4 runs (100 to 103 atoms): 1,007 to 2,556 s each on 16 vCPUs (AMD EPYC, Intel Xeon).", "r²SCAN+rVV10 force constants in VASP, 4 runs (100 to 103 atoms): 509 to 811 s each on 16 vCPUs (AMD EPYC, Intel Xeon).", "r²SCAN+rVV10 elastic constants in VASP, 6 runs (100 to 103 atoms): 824 to 1,375 s each on 16 vCPUs (AMD EPYC, Intel Xeon).", "HSE06 levels in VASP, 4 runs (100 to 103 atoms): 391 to 502 s each on 16 vCPUs (AMD EPYC, Intel Xeon).", "r²SCAN optical spectrum in VASP, 4 runs (100 to 103 atoms): 721 to 1,151 s each on 16 vCPUs (AMD EPYC, Intel Xeon)."]}